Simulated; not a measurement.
{"title": "A matched pair for the selective deposition of Mo: MoO₂Cl₂, with no inhibitor, on hydroxylated SiGe and on HfO₂", "precursor": "MoO₂Cl₂ [dichlorodioxomolybdenum]", "co-reactant": "H₂ [hydrogen]", "series": ["Selective deposition: MoO₂Cl₂ [dichlorodioxomolybdenum], with no inhibitor, on two surfaces. The first is each member in turn, and the second is amorphous HfO₂ with 6.7 OH per nm²"], "method": "Plane-wave PAW DFT, on periodic slabs. Learned potentials quenched any glass and proposed the poses and paths, and r²SCAN+rVV10 refined the lowest, so it gives the structures, bond lengths and charges. The other functionals' energies are single points on those structures, with hybrids only where the slab has a gap. A lower pose or path may exist, and only a few sorts of first reaction were searched.", "known_errors": "Such calculations failed our test of whether they predict a measured selectivity. A kinetic rule, which we fixed beforehand, turned their energies into a call of growth on one surface, on the other, or with no selectivity. It was right for 22 of 50 published cases (44%), where always saying “no selectivity” is right for 25. Of the 25 selective cases it got 6 and had 3 backwards, and it called 9 of the other 25 selective. Where all the functionals agreed it was right for 19 of 38. On 24 further cases it got 11, as does that same guess. This tests the slabs, the energies and that rule together, and says nothing of any one energy's accuracy. The simpler comparisons of rates that are given here weren't tested themselves, and neither they nor the methods' agreement should be read as a forecast of whether or where a film grows. Each surface is one small, ideal patch, which is taken to stay as it is. A rate is that of the most reactive site that was found, however scarce, so a face with few such sites can seem as reactive as one with many. Steps, grain boundaries, dirt, later reactions, the precursor's decomposition in the gas and the growth of nuclei are left out, so a ratio of first steps' rates isn't a film's selectivity. This method's transition states missed our check against measurements: r²SCAN+rVV10 put 18 of 19, mostly of small molecules on silicon and metals, lower against the gas than experiments do, and was off by 0.38 eV on average (76% of their mean size, or 3.7 decades in a rate at 250 °C), and rev-vdW-DF2 by 0.30 eV (59%). A second check judged r²SCAN+rVV10's mean errors by pass marks that we fixed beforehand. Its measurements are mostly of small molecules, and its desorptions mostly of weakly bound ones, near 200 K. The 55 free-energy barriers to desorption from metals were 22% off, mostly too high, which passes, but is no better than guessing one value for all (rev-vdW-DF2 was 30% off, mostly too low, and misses). Without Au and Ag r²SCAN+rVV10's error is 32%, which would miss. The 31 on bare oxides and graphite were 18% off, which passes (rev-vdW-DF2 was 29% off, and misses). The 20 prefactors of desorption were 1.5 decades off, mostly too high, which only just passes, but is no better than guessing one value for all. The 16 free-energy barriers to a first reaction on metals were 26% off, mostly too low, which misses (rev-vdW-DF2 was 26% off, mostly too low, and misses). The 14 free-energy barriers to a layer's decomposition on metals were 51% off, mostly too high, which misses, and is no better than guessing one value for all (rev-vdW-DF2 was 50% off, and misses). The worst was four times too high, in a perfect layer that left its fragments no free site, and 3 more layers gave no value. The 10 chances that a precursor reacts at a collision were 4.2 decades off, too high in 8, which misses, and is no better than guessing one value for all (rev-vdW-DF2 was 4.0 decades off, too high in 8, and misses). About half of those references are our estimates from the dose that saturates a face, whereas the calculation is for its best site. The 12 chances that H₂ or CH₄ reacts at a collision with a metal were 1.6 decades off, too high in 12, which passes (rev-vdW-DF2 was 1.0 decades off, too high in 10, and passes). The 43 full layers' densities were 27% off, which misses. On metals the outcome was right for 42 of 43 molecules that react on heating, and 18 of 27 that leave whole, which misses. Another 5 of its slowest cases hadn't ended. No rate was checked for a precursor of Mo, Ru or Hf, on a native oxide, or for any precursor on a layer.", "definitions": "Energies are electronic ones, in eV, with no zero-point term. A binding energy, a top and a reaction energy count from the surface and the molecule apart, and are negative where they lie lower. A reaction's top is its highest saddle, or what stands in for one, and its products may lie higher still. Its barrier is that top above the whole molecule's bound state, as it's given. No barrier was searched between that state and the gas or a path's start, so the desorption barrier is taken as the binding's size. A reaction's values are those of the site where its path was followed, and its product may lie lower at another. A table of the fastest reaction's rates takes each method's own fastest at each temperature. A star marks what is bound to the surface, and ·H a molecule or ligand that has taken up a hydrogen.", "rates": {"about": "Rates are by transition-state theory, from each named method's energies on r²SCAN+rVV10's structures, with a value for each temperature. The spread is the range of the methods' logarithms. rev-vdW-DF2 and optB88-vdW are close kin, so their agreement shows little. Gases are ideal, with their translation, rigid rotation, symmetry number and spin. Calculated vibrations are r²SCAN+rVV10's harmonic ones, of the whole molecule and of the surface's light atoms that it engages. A small imaginary one counts as real, and any under 50 cm⁻¹ is raised to that. Estimated vibrations come from a rule of ours, which turns a gas's rigid motions into soft vibrations and is fitted to calculated ones, so their prefactors are only typical ones. On 919 calculated states, most of them outside that fit, it misses the free energy's thermal part by 12% on average (about 13-fold in a rate at 280 °C), and by far more with bulky ligands, so it's shifted to match a like calculated state where there is one. Where H₂ meets a precursor's fragment, the estimate for a top or an added product is instead the median of the like calculated ones, which misses those by 7% on average. Every site is taken to cover 0.2 nm², to match the calculated one, to ignore its neighbours and to trap each molecule that strikes it while it's empty. Desorption follows from that by detailed balance. “At once” marks a constant over kT/h, about 10¹³ s⁻¹, where this theory fails and no spread is given. A reaction's rate is how fast an unreacted site is converted for good, if that were its only reaction. A product can fall back until its by-product leaves, or until a further step uses it up, which is assumed to take a second. Only the time that a site spends unreacted is counted, so a rate can exceed that step's. The rate includes the wait for a molecule, so it can't exceed the collisions, and methods that all reach that limit may still differ on the barrier. Tunnelling, other conformers and a weakly bound molecule's free gliding are left out, so the spread isn't the whole error. These are single steps on an ideal face, and not rates of growth.", "celsius": [250, 400, 550], "pressures_Pa": {"precursor": 10, "co-reactant": 100}}, "surfaces": {"hydroxylated SiGe": {"is": "Si₀.₅Ge₀.₅(100), with OH on each dimer's Si and H on its Ge, on alternate sides of the row", "note": "The alloy is one random arrangement, with each layer half Ge and every dimer Si–Ge, whereas Ge gathers at a real face.", "slab's_band_edges_from_the_vacuum_eV": {"r²SCAN+rVV10": {"highest_filled": -4.72, "lowest_empty": -3.24}, "HSE06-D3(BJ)": {"highest_filled": -4.98, "lowest_empty": -3.09}}}, "HfO₂": {"is": "amorphous HfO₂ with 6.7 OH per nm²", "note": "This is one patch of 1.2 nm² of one glass, whose sites differ from each other and from other patches'.", "slab's_band_edges_from_the_vacuum_eV": {"r²SCAN+rVV10": {"highest_filled": -5.69, "lowest_empty": -1.4}, "HSE06-D3(BJ)": {"highest_filled": -6.39, "lowest_empty": -1.07}}}}, "precursor_on_the_clean_surfaces": {"hydroxylated SiGe": {"cell": "1.22 nm², 84 atoms before the gas, 2×2 k-points and 540 eV", "doubts": ["Some of these results are doubtful; see the notes after them."], "whole_molecule": {"held_by": "1 bond between its Mo and the face's O, 1 hydrogen bond between its O and the face's H and 1 hydrogen bond between its Cl and the face's H", "shortest_distances_Å": {"its Mo to the face's O": 2.36, "its O to the face's H": 1.96, "its Cl to the face's H": 2.57}, "binding_energy_eV": {"r²SCAN+rVV10": -0.92, "rev-vdW-DF2": -0.77, "optB88-vdW": -0.92, "HSE06-D3(BJ)": -1.06, "spread": "0.29 eV (32%)"}, "vibrations": "calculated", "desorption": {"log10_prefactor_per_second_at_400_C": 17.4, "log10_rate_constant_per_second": {"r²SCAN+rVV10": [9.8, 11.6, 12.6], "rev-vdW-DF2": [11.4, 12.7, "at once"], "optB88-vdW": [9.9, 11.6, 12.6], "HSE06-D3(BJ)": [8.5, 10.5, 11.8], "spread": [2.9, 2.2, null]}}}, "fastest_reaction_by_r²SCAN+rVV10_at_400_C": {"equation": "O–H* + MoO₂Cl₂ → O–MoO₂Cl* + HCl", "sort": "exchange of its Cl with the face's O–H", "lengths_at_its_top_Å": {"O–H, parting": 1.25, "H–Cl, forming": 1.51, "Mo–O, forming": 1.96}, "barrier_eV": {"r²SCAN+rVV10": 0.67, "rev-vdW-DF2": 0.58, "optB88-vdW": 0.63, "HSE06-D3(BJ)": 0.72, "spread": "0.14 eV (21%)"}, "reaction_energy_with_the_by_product_in_the_gas_eV": {"r²SCAN+rVV10": -0.48, "rev-vdW-DF2": -0.47, "optB88-vdW": -0.56, "HSE06-D3(BJ)": -0.63, "spread": "0.16 eV (33%)"}, "desorption_barrier_of_the_by_product_eV": {"r²SCAN+rVV10": 0.43, "rev-vdW-DF2": 0.4, "optB88-vdW": 0.45, "HSE06-D3(BJ)": 0.46, "spread": "0.06 eV (14%)"}, "vibrations": "calculated", "log10_prefactor_per_second_at_400_C": 12.7}, "log10_rate_of_the_fastest_reaction_per_site_per_second": {"r²SCAN+rVV10": [1.9, 1.3, 1.0], "rev-vdW-DF2": [1.3, 0.8, 0.6], "optB88-vdW": [2.4, 1.7, 1.2], "HSE06-D3(BJ)": [2.8, 2.0, 1.5], "spread": [1.5, 1.2, 0.9]}, "other_reactions": [{"equation": "Ge–H* + MoO₂Cl₂ → Ge–(MoO₂Cl₂·H)*", "r²SCAN+rVV10": {"reaction_energy_eV": -0.67}, "notes_on_the_results": {"doubts": ["At 400 °C its product mostly falls back."]}}, {"equation": "MoO₂Cl₂ → MoO₂Cl* + Cl*, opening one of the face's Si–Ge bonds", "r²SCAN+rVV10": {"reaction_energy_eV": -0.83}, "notes_on_the_results": {"doubts": ["At 400 °C its product mostly falls back."]}}, {"equation": "MoO₂Cl₂ → MoOCl₂(H)* + O*, with what it took from the face in brackets, with further changes of bonds", "r²SCAN+rVV10": {"reaction_energy_eV": -1.58}, "notes_on_the_results": {"doubts": ["At 400 °C its product mostly falls back.", "Bonds other than its own changed too, and the energies include that."]}}, {"equation": "O–H* + MoO₂Cl₂ → O–MoOCl₂(OH)*", "r²SCAN+rVV10": {"reaction_energy_eV": -0.96}, "notes_on_the_results": {"doubts": ["At 400 °C its product mostly falls back."]}}, {"equation": "Ge–H* + MoO₂Cl₂ → Ge–MoO₂Cl* + HCl", "doubts": ["Some of these results are doubtful; see the notes after them."], "r²SCAN+rVV10": {"reaction_energy_with_the_by_product_in_the_gas_eV": 0.3, "the_same_with_the_product_settled_to_a_lower_form_which_the_rates_do_not_use_eV": 0.02}, "notes_on_the_results": {"doubts": ["Another proposed path, which might be lower, came to nothing in DFT.", "Bonds other than its own changed too, and the energies include that."]}}], "notes_on_the_results": {"doubts": ["The search for poses also met a reacted state at about -1.8 eV in r²SCAN+rVV10, below the bound molecule and every product on the surface that is given. No path to it is given, so the molecule may be held more firmly than these values and rates suggest."]}}, "HfO₂": {"cell": "1.19 nm², 105 atoms before the gas, 1×1 k-points and 540 eV", "doubts": ["Some of these results are doubtful; see the notes after them."], "whole_molecule": {"held_by": "2 bonds between its Mo and the face's O, 1 bond between its O and the face's Hf, 1 hydrogen bond between its Cl and the face's H and 1 hydrogen bond between its O and the face's H", "shortest_distances_Å": {"its Mo to the face's O": 2.07, "its O to the face's Hf": 2.21, "its Cl to the face's H": 2.14}, "its_most_stretched_bond": "Mo–Cl, by 9%", "bader_charge_of_the_bound_molecule_e": -0.22, "binding_energy_eV": {"r²SCAN+rVV10": -1.92, "rev-vdW-DF2": -1.5, "optB88-vdW": -1.7, "HSE06-D3(BJ)": -1.88, "ωB97M-V": -1.86, "spread": "0.42 eV (22%)"}, "vibrations": "calculated", "desorption": {"log10_prefactor_per_second_at_400_C": 18.1, "log10_rate_constant_per_second": {"r²SCAN+rVV10": [0.8, 4.7, 7.1], "rev-vdW-DF2": [4.8, 7.8, 9.7], "optB88-vdW": [3.0, 6.4, 8.5], "HSE06-D3(BJ)": [1.3, 5.0, 7.4], "ωB97M-V": [1.4, 5.1, 7.5], "spread": [4.0, 3.1, 2.6]}}}, "fastest_reaction_by_r²SCAN+rVV10_at_400_C": {"equation": "O–H* + MoO₂Cl₂ → O–MoO₂Cl* + HCl", "doubts": ["Some of these results are doubtful; see the notes after them."], "sort": "exchange of its Cl with the face's O–H", "lengths_at_its_top_Å": {"O–H, parting": 1.37, "H–Cl, forming": 1.44, "Mo–O, forming": 1.89}, "barrier_eV": {"r²SCAN+rVV10": 0.59, "rev-vdW-DF2": 0.48, "optB88-vdW": 0.54, "HSE06-D3(BJ)": 0.46, "ωB97M-V": 0.71, "spread": "0.25 eV (42%)"}, "reaction_energy_with_the_by_product_in_the_gas_eV": {"r²SCAN+rVV10": -1.02, "rev-vdW-DF2": -0.77, "optB88-vdW": -0.89, "HSE06-D3(BJ)": -1.1, "ωB97M-V": -1.01, "spread": "0.33 eV (32%)"}, "the_same_with_the_product_settled_to_a_lower_form_which_the_rates_do_not_use_eV": {"r²SCAN+rVV10": -1.22, "rev-vdW-DF2": -0.93, "optB88-vdW": -1.05, "HSE06-D3(BJ)": -1.31, "ωB97M-V": -1.21, "spread": "0.38 eV (31%)"}, "desorption_barrier_of_the_by_product_eV": {"r²SCAN+rVV10": 0.36, "rev-vdW-DF2": 0.33, "optB88-vdW": 0.36, "HSE06-D3(BJ)": 0.38, "ωB97M-V": 0.28, "spread": "0.10 eV (28%)"}, "vibrations": "calculated", "log10_prefactor_per_second_at_400_C": 12.4, "notes_on_the_results": {"doubts": ["An approximate top stands in for its transition state, so its rate is rough.", "Its top is a saddle that a separate search of ours found, and wasn't converged again here."]}}, "log10_rate_of_the_fastest_reaction_per_site_per_second": {"r²SCAN+rVV10": [4.2, 4.2, 4.1], "rev-vdW-DF2": [4.2, 4.2, 4.0], "optB88-vdW": [4.2, 4.2, 4.1], "HSE06-D3(BJ)": [4.2, 4.2, 4.1], "ωB97M-V": [4.2, 4.2, 4.1], "spread": [0.0, 0.0, 0.1]}, "other_reactions": [{"equation": "MoO₂Cl₂ → MoO₂Cl* + Cl*", "doubts": ["Some of these results are doubtful; see the notes after them."], "r²SCAN+rVV10": {"reaction_energy_eV": -1.87}, "notes_on_the_results": {"doubts": ["At 400 °C its product mostly falls back.", "One of its bonds parts where no saddle was located, so its saddle is that of another stage.", "Its saddle is very loose, or another motion's."]}}, {"equation": "O–H* + MoO₂Cl₂ → O–MoOCl₂(OH)*", "doubts": ["Some of these results are doubtful; see the notes after them."], "r²SCAN+rVV10": {"reaction_energy_eV": -1.96}, "notes_on_the_results": {"doubts": ["At 400 °C its product mostly falls back.", "Its reaction energy is that of a lower form of the product, to which no way was calculated."]}}], "notes_on_the_results": {"doubts": ["D3's coefficients for Mo switch near these structures, by a step of about 0.09 eV for each such atom, so HSE06-D3(BJ)'s values are less sure."]}}}, "co_reactant_on_what_the_precursor_leaves_at_250_C": {"HfO₂": {"the_fragment": "It's the product of O–H* + MoO₂Cl₂ → O–MoO₂Cl* + HCl. The fragment is taken as given. By r²SCAN+rVV10 at 250 °C and 10 Pa it forms at 10^4.2 s⁻¹ for each site. That first reaction has doubts of its own. An atom that is called the face's may be the fragment's.", "cell": "1.19 nm², 108 atoms before the gas, 1×1 k-points and 540 eV", "doubts": ["Some of these results are doubtful; see the notes after them."], "whole_molecule": {"held_by": "no bond or hydrogen bond, going by distances", "shortest_distances_Å": {"its H to the face's Hf": 3.26}, "bader_charge_of_the_bound_molecule_e": 0.0, "binding_energy_eV": {"r²SCAN+rVV10": -0.11, "rev-vdW-DF2": -0.09, "optB88-vdW": -0.12, "HSE06-D3(BJ)": -0.13, "ωB97M-V": -0.13, "spread": "0.04 eV (36%)"}, "vibrations": "calculated", "desorption": {"log10_prefactor_per_second_at_400_C": 12.9, "log10_rate_constant_per_second": {"r²SCAN+rVV10": [12.9, 12.9, 12.9], "rev-vdW-DF2": ["at once", 13.1, 13.0], "optB88-vdW": [12.8, 12.9, 12.8], "HSE06-D3(BJ)": [12.7, 12.8, 12.8], "ωB97M-V": [12.7, 12.8, 12.8], "spread": [null, 0.3, 0.2]}}}, "fastest_reaction_by_r²SCAN+rVV10_at_400_C": {"equation": "MoO₂Cl* + H₂ → MoHO₂* + HCl", "sort": "transfer of its hydrogen to the fragment's Cl", "lengths_at_its_top_Å": {"H–H, parting": 0.98, "H–Cl, forming": 1.57, "Mo–H, forming": 1.86}, "barrier_eV": {"r²SCAN+rVV10": 1.25, "rev-vdW-DF2": 1.19, "optB88-vdW": 1.25, "HSE06-D3(BJ)": 1.26, "ωB97M-V": 1.45, "spread": "0.26 eV (21%)"}, "top_eV": {"r²SCAN+rVV10": 1.14, "rev-vdW-DF2": 1.1, "optB88-vdW": 1.13, "HSE06-D3(BJ)": 1.13, "ωB97M-V": 1.32, "spread": "0.22 eV (19%)"}, "reaction_energy_with_the_by_product_in_the_gas_eV": {"r²SCAN+rVV10": 1.45, "rev-vdW-DF2": 1.33, "optB88-vdW": 1.4, "HSE06-D3(BJ)": 1.32, "ωB97M-V": 1.21, "spread": "0.24 eV (17%)"}, "desorption_barrier_of_the_by_product_eV": {"r²SCAN+rVV10": 0.41, "rev-vdW-DF2": 0.37, "optB88-vdW": 0.4, "HSE06-D3(BJ)": 0.39, "ωB97M-V": 0.15, "spread": "0.26 eV (63%)"}, "vibrations": "calculated", "log10_prefactor_per_second_at_400_C": 10.5}, "log10_rate_of_the_fastest_reaction_per_site_per_second": {"r²SCAN+rVV10": [-7.9, -5.2, -3.6], "rev-vdW-DF2": [-7.3, -4.9, -3.4], "optB88-vdW": [-7.6, -5.1, -3.5], "HSE06-D3(BJ)": [-7.6, -5.1, -3.5], "ωB97M-V": [-9.5, -6.6, -4.7], "spread": [2.2, 1.7, 1.3]}, "other_reactions": [{"equation": "MoO₂Cl* + H₂ → MoHOCl(OH)*", "r²SCAN+rVV10": {"top_eV": 1.35, "reaction_energy_eV": 0.51}, "notes_on_the_results": {"doubts": ["At 400 °C its product mostly falls back."]}}], "notes_on_the_results": {"doubts": ["D3's coefficients for Mo switch near these structures, by a step of about 0.09 eV for each such atom, so HSE06-D3(BJ)'s values are less sure."]}}}, "comparison": {"about": "These are calculated steps on ideal slabs, and no forecast of whether or where a film grows, even where the methods agree. A rule that we built on such steps called 22 of 50 published cases of selective deposition rightly (44%), where always saying “no selectivity” gets 25. What follows comes from the same states as the rates above. The precursor's uptake is how often an empty site gains it for at least a second. Where the bound molecule stays that long, every collision is assumed to count, less any that a calculated saddle before that state turns back. Otherwise it's the collisions times the chance of its likeliest reaction that leaves its central atom there. It has a range where a product can fall back or carry that atom off, or where the whole molecule, if it ignored its neighbours, would fill most sites but leaves within a second, as the further step that uses that state up takes a second or no time. Where r²SCAN+rVV10 has a by-product leave within that second, its calculated exit is the further step, and gives no range.", "log10_of_the_precursor's_uptake_on_hydroxylated SiGe_over_that_on_HfO₂": {"r²SCAN+rVV10": [-2.3, -2.8, -3.2], "rev-vdW-DF2": [-2.9, -3.3, -3.5], "optB88-vdW": [-1.8, -2.5, -2.9], "HSE06-D3(BJ)": [-1.4, -2.2, -2.6], "spread": [1.5, 1.1, 0.9]}, "at_400_C": "By r²SCAN+rVV10, on hydroxylated SiGe the precursor is taken up by reacting (O–H* + MoO₂Cl₂ → O–MoO₂Cl* + HCl), at about 10^1 s⁻¹. On hydroxylated SiGe a reaction whose path wasn't found could be faster. On HfO₂ the precursor is taken up by reacting (O–H* + MoO₂Cl₂ → O–MoO₂Cl* + HCl), at very roughly 10^4 s⁻¹. On HfO₂ the top is approximate, so the rate is rough. Its calculated uptake is at least tenfold faster on HfO₂ by all 4 methods. It's over 1 s⁻¹ on both by all 4 methods."}}